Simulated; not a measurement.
{"formula": "CuBSe2", "space_group": "I-42d", "property": "vacancy", "of": {"defect": "Se vacancy", "charge": 0}, "method": {"name": "r²SCAN supercell, relaxed in a fixed cell", "program": "dft", "known_error": "In 25 pure metals the vacancy's energy was 0.3 eV from the measured one on average and up to 1.1 eV off, and five vacancies other than O's in compounds with a gap were 0.2 to 1.1 eV too low; no alloy or metallic compound was checked, and of magnetic compounds only two oxides, whose O vacancies were 0.3 and 0.9 eV too high."}, "notes": ["It is in a supercell of 64 atoms that repeats every 10.6 Å.", "In the compound the chemical potential of Se is at most its element's, and wherever it is lower, the vacancy costs less by as much.", "Only the neutral defect was calculated, though in a crystal with a gap a charged one may cost less.", "The remaining notes are on the crystal's structure and ground state.", "r²SCAN puts Cu's and Ag's filled d levels too high, so such a compound's gap is typically 0.6 to 1.1 eV too narrow, and can close."], "structure": {"cell": {"a": 5.287, "c": 9.67}, "sites": [["Cu", "4a", 0, 0, 0], ["B", "4b", 0, 0, 0.5], ["Se", "8d", 0.2963, 0.25, 0.125]], "relaxed_in": "r²SCAN", "starting_structure": "a calculated one from the Materials Project"}, "values": {"formation_energy_with_its_atom_put_in_its_element_eV": 2.7, "the_same_with_no_atom_moved_eV": 4.47, "element_as": "trigonal Se (space group P3_121)", "change_of_net_moment_muB": 0.0}, "ground_state": {"method": "r²SCAN", "program": "dft", "energy_above_hull_meV_per_atom": 42, "magnetic_order": "none"}, "notes_on_the_results": {"notes": ["Relaxing moves the nearest atoms: 2 B by between 0.03 Å inwards and 0.10 Å outwards; 2 Cu by 1.14 Å inwards on average. That counts only the distance from the site, and the whole move is up to 2.66 Å. The distances that shorten by 0.4 Å or more, to under 3.6 Å, are 1 Cu–Cu from 3.58 to 2.37 Å, 2 B–Cu from 3.74 to 2.12 Å, 1 B–Cu from 3.58 to 2.09 Å, 1 Cu–Se from 4.13 to 2.50 Å, 1 Cu–Se from 4.43 to 2.52 Å, 1 Cu–Cu from 5.29 to 2.93 Å and 7 more, which may include new bonds.", "The crystal's gap in r²SCAN is 1.71 eV, and the vacancy leaves 2.0 empty states in it, about 0.4 eV above the valence band. Its filled levels lie in the valence band or near it, so any electrons that it frees lie that low, which doesn't rule out a deep donor.", "A learned potential (PET-OMat) gave DFT its first guess. It also pushed the atoms around this vacancy to look for other minima, and the lowest that it reached in that way led DFT to the form that counts. Such a search can miss a still lower one. Also relaxed: the same site from its first guess, 0.09 eV higher (its largest move is Cu's 1.99 Å and its shortest new contact is B–Cu at 2.16 Å)."]}, "run_times": {"this_property": ["The learned potential PET-OMat, relaxations of a supercell with a vacancy (63 atoms, 1 defect position): 65 s on 16 vCPUs (AMD EPYC).", "r²SCAN relaxation in a fixed cell, 4 runs (9 k-points): from 46 s (64 atoms, 5 steps) to 1.7 min (63 atoms, 16 steps) on 16 vCPUs (AMD EPYC), summing to 4.2 min.", "r²SCAN single point, 9 runs (63 atoms): from 30 s (16 k-points) to 1.7 min (9 k-points, spin-polarised) on 16 vCPUs, summing to 7.8 min.", "r²SCAN single point, 2 runs (8 atoms): 9 s (72 k-points) and 10 s (128 k-points) on 4 vCPUs (AMD EPYC).", "Together these used 3.5 vCPU-hours.", "Its runs, timed or not, include those on the perfect crystal, but not any shared ones behind its element's energy."]}}